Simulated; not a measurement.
{"fragment": "AlCl3", "formula": "AlCl3", "covered_by": "Cl*, 6 in the cell, or 5.9 a nm²", "face": "RhAl(110)", "about": "Part of a network of reactions for the thermal atomic layer deposition of RhAl on itself. The slab was cut from the crystal at rev-vdW-DF2's lattice (a = 2.990 Å), and is 6.4 Å thick, with its lowest 50% of atoms held and Al and Rh outermost. In rev-vdW-DF2 it had the lowest surface energy of 8 endings of 5 low-index faces that aren't polar, each in its smallest cell, at chemical potentials midway between those of the film's equilibria with its two neighbouring solids. In rev-vdW-DF2's tests of this slab with Cl, CO and an adatom, a finer k-mesh than the energies' moved an energy of adsorption by up to 0.04 eV (2.3%), a wider cell (where the site was the same) by 0.009 eV (0.5%), and more held layers by 0.06 eV (3.7%), where the percentages are of those energies' mean size.", "method": "Plane-wave PAW DFT in our DFT code. rev-vdW-DF2 made the structures and vibrations, from starts that learned potentials proposed, and r²SCAN+rVV10, optB88-vdW and RPBE are single points on those structures. optB88-vdW is close kin to rev-vdW-DF2, so their agreement shows little. RPBE has no dispersion, so it binds large fragments too weakly, to the slab and to each other. A star marks what is adsorbed. Energies are electronic, with no zero-point energy unless they say so. PET-MAD ran with D3 dispersion. The slab is Al32Rh32, with its lowest 32 atoms held, in a cell of 1.01 nm² by 27.5 Å, with a dipole correction. Its k-mesh is 2×2 shifted for structures and 3×3 for energies, which are extrapolated from a Gaussian smearing of 0.2 eV. Each energy had a search for lower electronic states. rev-vdW-DF2's also tested for a magnet, and the other methods have spin only where it found one. In a bond or a structure the slab's atoms are marked (s) and the layer's (l), and z is from the slab's highest atom under the layer alone. Atoms count as bonded within 1.22 times the sum of their covalent radii plus 0.1 Å, and hollows of different stacking aren't told apart. Wavenumbers are with the slab held still, so by the reduced mass the stretch of a bond to one of its atoms is too low, by up to about half where that atom is much the lighter. The layer is held still too, so the stretch of a heavy atom's bond to one of its light atoms can be several times too low. The layer's copies are spectators, and whatever the equation names is added to them. Every structure has that same count, which stay whole on the slab but are arranged anew, and its energy is taken against the layer alone, as its own search arranged it, which needn't be the lowest way. What is added can squeeze the spectators into the rest of a small cell, which can cost more than on a wide face at this coverage. Only a metal atom that is added, bare or in a complex, may bond to spectators, and not if one of its ligands is their like. Any other bond to one counts as another species, and so as another step. Whether such a layer would form, or last at a process's temperature, isn't tested here.", "the_layer_alone_in_rev-vdW-DF2": {"copies_by_their_bonds": {"Cl to 1 Al and 1 Rh": 4, "Cl to 1 Al and 2 Rh": 2}}, "known_errors": ["Against 9 binding energies of H, O and small molecules on Ru, Rh and Ir, derived from measurements, the mean absolute error was 0.33 eV (29% of the mean size) in rev-vdW-DF2, 0.49 (43%) in r²SCAN+rVV10, 0.33 (29%) in optB88-vdW and 0.29 (25%) in RPBE. In rev-vdW-DF2, all of them were too strong. RPBE's error is mostly that of NH₃ and two alkanes, which it binds too weakly or not at all. In rev-vdW-DF2, 7 differences between them of over 0.2 eV (0.61 on average) were 25% off, and 100% had the right sign. So rev-vdW-DF2 missed our pass mark (0.2 eV and 25%, with differences under 50% off and 85% right in sign). Trends between faces are barely tested. No measured case had a halogen, a precursor or a large ligand, or was on Mo or a compound.", "In all 26 whole reactions that were checked against tabulated enthalpies (of metal halides, carbonyls and RuO₄), all four methods put the way from the gaseous precursor to the film too far uphill, by a mean 1.6 to 1.9 eV a molecule (47% to 57% of the mean size). Their spread doesn't show this error, and how it's shared among the steps is unknown.", "That check is of clean faces. Among spectators only two values were checked, water's binding among O on Ru and CO's barrier to burning among O on Rh (with 0.44 of a layer, against the measured 0.5), and the mean absolute error was 0.18 eV (20% of the mean size) in rev-vdW-DF2, 0.33 (37%) in r²SCAN+rVV10, 0.18 (21%) in optB88-vdW and 0.27 (30%) in RPBE. These are too few for a pass.", "A lower arrangement may exist. A fragment that is no step's reactant has seldom had such a start.", "Of 161 random states and tops on covered faces, a search twice as long from another seed found one lower by over 0.1 eV for 29 (18%), by 1.12 eV at most, and only a higher one for 25. It found one for 1 of the 2 that had none.", "In 14 random cases with no spin in the narrower cells, VASP's r²SCAN+rVV10 gave the saddles' heights over their two ends within 0.008 eV of this program's on average (1.0% of their mean size), and 0.04 eV at worst."], "search": "The learned potential PET-MAD relaxed 56 starts, and then 32 changes to the lowest. The starts brought the free molecule down onto the layer or into a hole in it, or took its poses from the clean face, so a lower form may lie behind a barrier. Some were set aside, as it bonded to a spectator (25 starts). Another learned potential relaxed the lowest again. DFT relaxed 6 of the proposed structures.", "reaction": "AlCl3(g) → AlCl3*", "its_energy_eV": {"covered": {"rev-vdW-DF2": -1.07, "r²SCAN+rVV10": -1.15, "optB88-vdW": -1.12, "RPBE": 0.52, "range": "1.67 eV, 173% of their mean size (0.08 eV without RPBE)", "signs": "differ, but only by RPBE's"}, "clean": {"rev-vdW-DF2": -1.94, "r²SCAN+rVV10": -2.15, "optB88-vdW": -1.94, "RPBE": -0.94}}, "rise_from_the_clean_face_eV": {"rev-vdW-DF2": 0.87, "r²SCAN+rVV10": 1.0, "optB88-vdW": 0.82, "RPBE": 1.46, "range": "0.64 eV, 62% of their mean size (0.18 eV without RPBE)", "signs": "agree"}, "in_rev-vdW-DF2": {"bonded": "Al to 2 Al and 1 Rh; Cl to 1 Al (×2)", "bonded_on_the_clean_face": "Al to 1 Al and 1 Rh; Cl to 1 Rh; Cl to 1 Al", "bonds_to_the_slab_Å": {"Al1–Rh(s)": [2.47], "Al1–Al(s)": [3.0, 3.05], "Cl3–Al(s)": [2.4], "Cl4–Al(s)": [2.43]}, "own_bonds_Å": {"Al1–Cl2": 2.12, "Al1–Cl3": 2.3, "Al1–Cl4": 2.26}, "bader_charge_e": -0.23, "bader_charges_e": {"Al1": 2.19, "Cl2": -0.78, "Cl3": -0.82, "Cl4": -0.82}, "work_function_eV": {"the_layer_alone": 5.65, "with_it": 5.95}, "to_the_nearest_spectators_Å": ["Cl4–Cl(l) 3.22", "Al1–Cl(l) 3.37", "Cl2–Cl(l) 3.54"], "structure_Å": "Al1 0.00 0.00 2.14; Cl2 -1.19 0.74 3.72; Cl3 2.20 0.52 2.54; Cl4 0.28 -2.21 2.50; Al(s) 2.29 0.32 0.15; Al(s) 0.51 -2.12 0.09; Rh(s) -0.30 0.29 -0.29; Cl(l) -0.05 -5.32 1.71; Cl(l) 0.12 3.35 1.80; Cl(l) -4.14 0.82 1.77"}, "doubts": ["Some of these results are doubtful; see the notes after them."], "notes_on_the_results": {"doubts": ["In rev-vdW-DF2 1 of 6 starts of AlCl3* didn't stay as they were. The lowest of those bonded to a spectator, or changed or pushed off one, 0.22 eV below the given state, which may be short-lived.", "On PET-MAD 68 of 112 starts of AlCl3* on the clean face broke up, so it may split as it lands. Its state is only the lowest that stayed whole."]}, "run_times": ["a search for a fragment's layers with the learned potential PET-MAD (80 atoms): 2,173 s on 16 vCPUs (AMD EPYC).", "anneals by molecular dynamics, and relaxations with a learned potential, and not DFT (70 atoms): 98 s on one shared H100.", "relaxations with a learned potential, and not DFT, 2 runs (70 to 74 atoms): 1 s each on one shared H100.", "rev-vdW-DF2 relaxation of a slab in our DFT code, 11 runs (70 to 74 atoms): 40 to 275 s each on 16 vCPUs (AMD EPYC, Intel Xeon).", "rev-vdW-DF2 single point on a slab in our DFT code, with a search for lower electronic states, 5 runs (70 to 74 atoms): 25 to 215 s each on 16 vCPUs (AMD EPYC, Intel Xeon).", "a search for a fragment's poses with the learned potential PET-MAD (68 atoms): 468 s on 16 vCPUs (AMD EPYC).", "a search for a fragment's poses among spectators with the learned potential PET-MAD (74 atoms): 431 s on 16 vCPUs (Intel Xeon).", "r²SCAN+rVV10 single point on a slab in our DFT code, with a search for lower electronic states, 2 runs (70 to 74 atoms): 151 to 197 s each on 16 vCPUs (Intel Xeon).", "optB88-vdW single point on a slab in our DFT code, with a search for lower electronic states, 2 runs (70 to 74 atoms): 51 to 54 s each on 16 vCPUs (AMD EPYC).", "RPBE single point on a slab in our DFT code, with a search for lower electronic states, 2 runs (70 to 74 atoms): 41 to 59 s each on 16 vCPUs (Intel Xeon).", "rev-vdW-DF2 force constants of an adsorbate by finite differences in our DFT code (74 atoms): 215 s on 16 vCPUs (AMD EPYC)."]}